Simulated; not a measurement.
{"formula": "Mn2Si", "space_group": "Immm", "property": "plasma frequency and Fermi velocity", "method": {"name": "r²SCAN", "program": "The DFT code and BoltzTraP2 26.3.1", "known_error": "In our tests on 28 metals, its plasma frequencies missed the measured ones by 13% in the median and were mostly too high, most of all in the magnets Fe and FeSn, at 1.7 and 2.6 times the measured."}, "notes": ["BoltzTraP2 interpolated the bands from 4096 irreducible k-points. The sums over the Fermi surface are at 300 K, without spin–orbit coupling, averaged over magnetic domains. The plasma frequency is Drude's, unscreened. All electrons are taken to have one mean free path λ, which isn't calculated. Correlations that make electrons heavier are left out.", "These are the figures of the magnetic order that is given, and can change much with that order.", "The remaining notes are on the crystal's structure and ground state.", "r²SCAN can give a metal moments that are too large, or that the real one lacks, and can choose the wrong order.", "r²SCAN's large moments on Mn made several metals' volumes over 5% too large in our tests."], "caution": "The crystal's structure or ground state is in some doubt; see the notes after the results.", "values": {"plasma_frequency_eV": 3.19, "rms_fermi_velocity_1e5_m_per_s": 3.24, "resistivity_times_mean_free_path_1e-16_ohm_m2": 16.4, "lowest_plasma_frequency_eV": 2.89, "highest_plasma_frequency_eV": 3.35, "resistivity_times_mean_free_path_along_best_axis_1e-16_ohm_m2": 14.3, "resistivity_times_mean_free_path_along_worst_axis_1e-16_ohm_m2": 20.7}, "structure": {"cell": {"a": 2.789, "b": 3.578, "c": 7.626}, "sites": [["Mn", "4i", 0, 0, 0.3372], ["Si", "2a", 0, 0, 0]], "relaxed_in": "r²SCAN", "starting_structure": "a calculated one from the Alexandria database"}, "ground_state": {"method": "r²SCAN", "program": "dft", "energy_above_hull_meV_per_atom": 128, "magnetic_order": "antiferromagnetic"}, "notes_on_the_results": {"notes": ["The plasma frequency is 3.35 eV along b, 3.30 along c and 2.89 along a, with a root mean square of 3.19. On their own k-mesh, these sums have 0.47 states per eV and atom at the Fermi level.", "The resistivity times λ is 14.3 × 10⁻¹⁶ Ω m² along c, 15.6 along b and 20.7 along a, with a harmonic mean of 16.4.", "The remaining notes are on the crystal's structure and ground state.", "The crystal's relaxation began in space group C2/m with 6 atoms in the primitive cell, and ended within 0.03 Å of the higher symmetry of space group Immm.", "Another structure of this formula, one built by analogy with a form of Ni₂Si, in space group Pnma, lies 50 meV per atom below the crystal.", "In its magnetic order, a distortion strains the crystal by up to 1.8% and shifts atoms by up to 0.01 Å, which is averaged out in the structure that is given."]}, "run_times": {"this_property": ["r²SCAN single point with band energies, 9 runs (6 atoms, 1,210 k-points, spin-polarised): from 18 s (bands at 676 k-points) to 22 s (bands at 1,024 k-points) on 16 vCPUs (AMD EPYC), summing to 3.0 min.", "BoltzTraP2, band interpolation and Boltzmann transport, 2 runs (6 atoms, 10 bands): 5 s (540 irreducible k-points) and 11 s (1,351 irreducible k-points) on 4 vCPUs (Intel Xeon).", "BoltzTraP2, band interpolation and Boltzmann transport (6 atoms, 10 bands, 4,096 irreducible k-points): 40 s on 32 vCPUs (Intel Xeon).", "Together these used 70 vCPU-minutes."]}}